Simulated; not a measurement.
{"formula": "Nb4V2Mo3", "space_group": "P-3m1", "property": "orbital make-up of the electronic states", "method": {"name": "r²SCAN, with Löwdin's projections of the states", "program": "our DFT code", "known_error": "In our tests on 61 crystals, our DFT code and VASP agreed within 0.05 eV on a centre and 1 point on a share nine times in ten, but another choice of orbitals often changes a share by 10 to 60% of itself, and typically moves a centre by 0.1 eV, or by 0.3 for an early metal's d and 0.7 for a metal's p."}, "notes": ["Our DFT code projects the states on free atoms' orbitals, made orthogonal by Löwdin's method, and our own script averages over energy, so counts and shares are approximate.", "A shell's centre is the mean energy of the middle 80% of its filled states, over all its element's atoms, and its marks are the means around their 10% and 90% points. Its count includes its share of the bonds, so a formally empty shell has one too.", "Energies are from the Fermi level, and states are counted down to −17 eV. A shell may have gaps between its marks, so its centre is a mean and needn't be a level. Weight in a distant band can pull a mark far out, and the centre too.", "Densities of states are of both spins, and are converged to about 5%, except beside narrow peaks and in dips. Those at the Fermi level are averaged over about 0.1 eV, so beside a steep edge they take in its tail.", "The rest of the states lies in shells that aren't named, such as most elements' outer s, or in no orbital, as between the atoms. Most metals' empty p shells aren't projected on, so their neighbours' counts and shares take in part of that weight.", "The remaining notes are on the crystal's structure and ground state.", "r²SCAN can give a metal moments that are too large, or that the real one lacks, and can choose the wrong order."], "caution": "The crystal's structure or ground state is in some doubt; see the notes after the results.", "values": {"filled_shells": {"Nb 4d": {"electrons_per_atom": 4.3, "centre_eV": -2.01, "lower_mark_eV": -3.7, "upper_mark_eV": -0.5}, "V 3d": {"electrons_per_atom": 3.8, "centre_eV": -1.39, "lower_mark_eV": -3.2, "upper_mark_eV": -0.3}, "Mo 4d": {"electrons_per_atom": 5.3, "centre_eV": -2.15, "lower_mark_eV": -3.7, "upper_mark_eV": -0.6}}, "states_at_the_fermi_level_per_eV_per_atom": 0.9, "mean_states_per_eV_per_atom_in_ranges_from_the_fermi_level": {"−1.5 to 0 eV": 1.27, "−0.3 to 0 eV": 1.02, "0 to 0.3 eV": 0.79, "0 to 1.5 eV": 0.62}, "shares_at_the_fermi_level_percent": {"Nb 4d": 34, "V 3d": 31, "Mo 4d": 19, "the rest": 16}, "states_at_the_fermi_level_per_eV_per_atom_of_its_element": {"Nb 4d": 0.69, "V 3d": 1.24, "Mo 4d": 0.52}}, "structure": {"cell": {"a": 4.51, "c": 8.278}, "sites": [["Nb", "2c", 0, 0, 0.3294], ["Nb", "2d", "1/3", "2/3", 0.1099], ["V", "2d", "1/3", "2/3", 0.7699], ["Mo", "1a", 0, 0, 0], ["Mo", "2d", "1/3", "2/3", 0.448]], "relaxed_in": "r²SCAN", "starting_structure": "a calculated one from the Alexandria database"}, "ground_state": {"method": "r²SCAN", "program": "our DFT code", "energy_above_hull_meV_per_atom": 56, "magnetic_order": "ferromagnetic", "kind_of_order_is_decided_in_this_method": false}, "notes_on_the_results": {"notes": ["Within 1.5 eV of the Fermi level the density of states, per eV and atom and averaged over about 0.1 eV, is highest (1.69) at −0.80 eV. It stays above half of that from −2.38 to +0.03 eV, which reaches beyond those 1.5 eV. Within 1.5 eV of the Fermi level it is lowest (0.45) at +0.75 eV.", "The remaining notes are on the crystal's structure and ground state.", "The magnetic order is undecided, since the lowest states are too close to rank with confidence."]}, "run_times": {"this_property": ["Our DFT code, r²SCAN single point with density of states (9 atoms, 405 k-points, 2,312-point k-mesh for the density of states, spin-polarised): 42 s on 16 vCPUs (AMD EPYC)."]}}